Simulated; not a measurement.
{"formula": "La6CoZn2", "space_group": "P-62m", "property": "electric field gradients and quadrupole couplings", "method": {"name": "r²SCAN", "program": "dft", "known_error": "In our tests on 74 crystals, 83 quadrupole couplings of various elements lay typically 10% from the measured ones, and within 25% four times in five, though small ones can be far off."}, "notes": ["The gradients are for atoms at rest. Vzz is the tensor's principal value of largest size. A coupling is the size of eQVzz/h, for the isotope's tabulated quadrupole moment Q (Stone, IAEA, INDC(NDS)-0833, 2021). A site's number counts its element's sites in the structure's order.", "The remaining notes are on the crystal's structure and ground state.", "r²SCAN puts the magnetic metals Cr, Fe and Co too low in energy beside many of their compounds, so one that has been made can seem unstable, most of all where that element is among its competing phases."], "caution": "Some of these results are doubtful; see the notes after them.", "structure": {"cell": {"a": 8.765, "c": 3.829}, "sites": [["La", "3f", 0.4114, 0, 0], ["La", "3g", 0.7693, 0, 0.5], ["Co", "1a", 0, 0, 0], ["Zn", "2d", "1/3", "2/3", 0.5]], "relaxed_in": "r²SCAN", "starting_structure": "a calculated one from the Alexandria database"}, "values": {"sites": {"La1": {"Vzz_1e21_V_per_m2": -10.8, "asymmetry": 0.58, "isotope": "139La", "quadrupole_coupling_size_MHz": 54.0, "highest_NQR_line_MHz": 11.2}, "La2": {"Vzz_1e21_V_per_m2": -1.35, "asymmetry": 0.38, "isotope": "139La", "quadrupole_coupling_size_MHz": 6.72, "highest_NQR_line_MHz": 1.42}, "Co": {"Vzz_1e21_V_per_m2": 5.71, "asymmetry": 0.0, "Vzz_axis": "along c", "isotope": "59Co", "quadrupole_coupling_size_MHz": 58.0, "highest_NQR_line_MHz": 12.4}, "Zn": {"Vzz_1e21_V_per_m2": 3.67, "asymmetry": 0.0, "isotope": "67Zn", "quadrupole_coupling_size_MHz": 10.8, "highest_NQR_line_MHz": 3.24}}}, "ground_state": {"method": "r²SCAN", "program": "dft", "energy_above_hull_meV_per_atom": 53, "magnetic_order": "none"}, "notes_on_the_results": {"notes": ["By Löwdin's projections, Co's d orbitals hold 7.97 electrons, and dxy + dx²−y² − (dxz + dyz)/2 − dz² is +0.02, with z along the axis of Vzz. These counts move charge from anions to cations, so they compare only between sites with like neighbours, and to about 0.03 electron. A positive imbalance makes Vzz more positive, but uneven p orbitals, which aren't counted, often outweigh it.", "At La1, La2 and Zn, a coarser mesh of k-points may change the gradient by up to a quarter, or by 0.04 × 10²¹ V/m² where it is small."]}, "run_times": {"this_property": ["r²SCAN single point with electric field gradients, 2 runs (9 atoms): 24 s (1,088 k-points) and 31 s (2,100 k-points) on 16 vCPUs (AMD EPYC).", "r²SCAN single point (9 atoms, 468 k-points): 51 s on 4 vCPUs (AMD EPYC).", "Together these used 18 vCPU-minutes."]}}